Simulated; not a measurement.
{"formula": "AlPS4", "space_group": "C2/m", "property": "refractive index and optical absorption", "method": {"name": "r²SCAN+rVV10 by independent particles, moved to HSE06's gap, without excitons, local fields, phonons or spin–orbit coupling", "program": "dft", "known_error": "In our tests on 54 crystals with direct gaps over 1.2 eV, it missed the refractive index measured below the gap by 3% on average, while Abbe numbers were about a quarter too high, and absorption near the edge was often only half the measured."}, "notes": ["Local fields would lower the index and the absorption most for light polarised perpendicular to its layers. In our tests on four layered semiconductors, that index less the one within the layers was 0.2 to 0.6 too high, so a large birefringence may be half the real one, and a small one many times too small or of the wrong sign.", "The onsets share the error of HSE06's gap. In our tests on 150 semiconductors to which it gave 1 to 4 eV, HSE06 missed the measured gap by 0.3 eV on average, and was up to about 1 eV too narrow in ionic ones.", "Coordinates of k are in the reciprocal axes of the conventional cell.", "The remaining notes are on the crystal's structure and ground state.", "The gap in r²SCAN+rVV10 is typically 20 to 30% too narrow, by our tests."], "values": {"refractive_index_at_long_wavelengths": 2.38, "electronic_permittivity": 5.66, "refractive_index_at_589_nm": 2.48, "refractive_index_at_589_nm_by_polarisation": {"nearly perpendicular to the ab plane": 2.31, "along b": 2.51, "at 7° from a": 2.61}, "birefringence_at_long_wavelengths": 0.255, "birefringence_at_589_nm": 0.301, "abbe_number": 18, "onset_of_direct_absorption_at_1_per_μm_eV": 3.5, "onset_above_band_gap_eV": 0.51, "onset_of_direct_absorption_at_10_per_μm_eV": 4.09, "direct_absorption_at_589_nm_per_μm": 0, "efficiency_of_an_ideal_solar_cell_0.5_μm_thick_by_direct_absorption_percent": 1.3}, "structure": {"cell": {"a": 10.894, "b": 7.305, "c": 6.149, "beta": 91.36}, "sites": [["Al", "4g", 0, 0.2431, 0], ["P", "4i", 0.2015, 0, 0.8404], ["S", "4i", 0.1316, 0, 0.1516], ["S", "4i", 0.393, 0, 0.8084], ["S", "8j", 0.1329, 0.2317, 0.7036]], "relaxed_in": "r²SCAN+rVV10", "starting_structure": "a calculated one from the Open Quantum Materials Database"}, "ground_state": {"method": "r²SCAN+rVV10", "program": "dft", "energy_above_hull_meV_per_atom": 7, "magnetic_order": "none"}, "notes_on_the_results": {"notes": ["Every transition is moved up by 0.72 eV, which makes the least direct gap 3.18 eV, as in HSE06. The band gap in HSE06 is 2.99 eV, and without phonons nothing is absorbed between the two.", "The transition across r²SCAN+rVV10's least direct gap, at a point near k = (0.12, 0, −0.23), is forbidden or nearly so: its Kane energy 2|p|²/m is under 0.01 eV. The first transition at that point whose mean Kane energy is 1 eV or more lies 1.61 eV higher.", "Direct absorption that is under 1 per μm, but can still matter in a thick piece, begins at the least direct gap of 3.18 eV.", "Some polarisation reaches 1 per μm at 3.41 eV, and at 3.61 eV all of them do, a spread of 0.20 eV. The first polarisation lies along b and the last along c, 90° apart.", "Up to 10 eV, the mean ε₂, smoothed by 0.1 eV, has peaks of 7.2 at 5.8 eV and 11 at 8.5 eV.", "Sunlight (AM1.5G) offers 1.9 mA/cm² above the band gap of 2.99 eV, of which a film 500 nm thick on a mirror, with no reflection at its front, absorbs 0.5 by direct transitions. With only the radiative loss of a perfect absorber with that gap, a film's efficiency would be 1.3%.", "The remaining notes are on the crystal's structure and ground state.", "The crystal lies 7 meV per atom above another structure of this formula, one built by analogy with a form of GaPS₄, in space group P2_1/c."]}, "run_times": {"this_property": ["HSE06 single point with band energies (12 atoms, 50 k-points, bands at 6 k-points): 24 s on 16 vCPUs (Intel Xeon).", "r²SCAN+rVV10 single point with independent-particle optics (12 atoms, 72 k-points, 36-point k-mesh for the optics, 80 bands, k·p interpolation between the k-points): 41 s on 4 vCPUs (Intel Xeon).", "r²SCAN+rVV10 single point with independent-particle optics (12 atoms, 72 k-points, 1 k-point for the optics, 20 empty bands): 22 s on 4 vCPUs (Intel Xeon).", "Together these used 11 vCPU-minutes."]}}